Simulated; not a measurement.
{"formula": "AgHgSbSe2", "space_group": "P2_1/m", "property": "electronic permittivity and Born charges", "method": {"name": "HSE06 perturbation theory, with the ions held, on the structure from r²SCAN+rVV10", "program": "dft", "known_error": "In our tests of HSE06 on 19 crystals without moments, the electronic permittivity was typically 2% from the measured one, and at worst 35% too low."}, "notes": ["The values leave out spin–orbit coupling.", "The remaining notes are on the crystal's structure and ground state.", "r²SCAN+rVV10 puts Cu's and Ag's filled d levels too high, so such a compound's gap is typically 0.6 to 1.1 eV too narrow, and can close."], "caution": "Some of these results are doubtful; see the notes after them.", "structure": {"cell": {"a": 5.651, "b": 5.695, "c": 8.904, "beta": 97.4}, "sites": [["Ag", "2e", 0.074, 0.25, 0.1286], ["Hg", "2e", 0.5443, 0.25, 0.0712], ["Sb", "2e", 0.2049, 0.25, 0.6331], ["Se", "2e", 0.8761, 0.25, 0.3958], ["Se", "2e", 0.9081, 0.25, 0.8275]], "relaxed_in": "r²SCAN+rVV10", "starting_structure": "a calculated one from the Alexandria database"}, "values": {"electronic_permittivity": null, "refractive_index": null, "principal_refractive_indices": null, "birefringence": null, "reflectance_below_the_gap": null, "electronic_polarisability_Å3_per_formula_unit": null, "electronic_permittivity_tensor": null, "born_charges_e": null}, "ground_state": {"method": "r²SCAN+rVV10", "program": "dft", "energy_above_hull_meV_per_atom": 128, "magnetic_order": "none"}, "notes_on_the_results": {"notes": ["The numbers that follow are only as calculated, and are too unsure to count as results. The response to a field didn't converge with the k-points of our usual mesh, and no finer one was run.", "Electronic permittivity ε∞, with the ions held: 17.93 along b, and from 8.63 to 11.89 in the plane of a and c, with a mean of 12.82. Well below the gap and above the vibrations, the mean gives a refractive index of 3.580, and the birefringence is 1.296.", "Born charges in e, as means over directions: Ag +1.64 (principal values +0.99, +1.63 and +2.31), Hg +0.28 (principal values −0.01, +0.26 and +0.60), Sb +4.44 (principal values +1.23, +3.22 and +8.88), Se1 −3.68 (principal values −8.73, −2.04 and −0.27), Se2 −2.70 (principal values −3.75, −2.73 and −1.61).", "Where the gap without exact exchange is narrow or closed, as it is here, HSE06's electronic permittivity can be far off.", "The structure's stability wasn't tested in HSE06. In r²SCAN+rVV10 a vibration at Γ is imaginary, at 66i cm⁻¹.", "The remaining notes are on the crystal's structure and ground state.", "Started from a learned potential's guess instead, DFT relaxes the crystal into another form, with space group P2_1/m and 24.63 Å³ per atom, which is 86 meV per atom lower, and which the energy above the hull doesn't count."]}, "run_times": {"this_property": ["HSE06 single point (10 atoms, 36 k-points): 25 s on 16 vCPUs (AMD EPYC).", "HSE06 DFPT permittivity and Born charges with their ground state (10 atoms, 36 k-points): 18 min on 32 vCPUs (Intel Xeon).", "Together these used 9.9 vCPU-hours."]}}